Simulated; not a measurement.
{"formula": "MgZnMn2O6", "space_group": "R3", "property": "refractive index and optical absorption", "method": {"name": "r²SCAN+U by independent particles, moved to HSE06's gap, without excitons, local fields, phonons or spin–orbit coupling", "program": "dft", "known_error": "We have no test on magnets, and in our tests on 54 other crystals with direct gaps over 1.2 eV, it missed the refractive index measured below the gap by 3% on average."}, "notes": ["In a magnet one shift for all transitions is crude, and those within an ion's own shell, which colour many such crystals, are missing.", "The onsets share the error of HSE06's gap. In our tests on 44 magnetic insulators of 3d metals, HSE06 missed the measured gap, mostly an edge of absorption, by 0.7 eV on average, and was usually too wide.", "Coordinates of k are in the reciprocal axes of the conventional cell.", "The remaining notes are on the crystal's structure and ground state.", "In our tests on oxides, the gap in r²SCAN with a U missed measured ones by 0.5 eV on average, and was about as often too wide as too narrow.", "r²SCAN+U can choose the wrong magnetic order, or give one to a crystal that really has none."], "values": {"refractive_index_at_long_wavelengths": 2.32, "electronic_permittivity": 5.4, "refractive_index_at_589_nm": 2.44, "refractive_index_at_589_nm_by_polarisation": {"across c": 2.48, "along c": 2.37}, "birefringence_at_long_wavelengths": 0.095, "birefringence_at_589_nm": 0.111, "abbe_number": 15, "onset_of_direct_absorption_at_1_per_μm_eV": 3.62, "onset_above_band_gap_eV": 0.05, "onset_of_direct_absorption_at_10_per_μm_eV": 3.79, "direct_absorption_at_589_nm_per_μm": 0, "efficiency_of_an_ideal_solar_cell_0.5_μm_thick_by_direct_absorption_percent": 0.8}, "structure": {"cell": {"a": 4.949, "c": 13.756}, "sites": [["Mg", "3a", 0, 0, 0], ["Zn", "3a", 0, 0, 0.2746], ["Mn", "3a", 0, 0, 0.4817], ["Mn", "3a", 0, 0, 0.7991], ["O", "9b", 0.0165, 0.644, 0.0646], ["O", "9b", 0.0438, 0.3503, 0.5526]], "relaxed_in": "r²SCAN+U (U = 1.7 eV on Mn)", "starting_structure": "a guess, made by putting other elements into another crystal's structure, and relaxing or resizing it with learned potentials"}, "ground_state": {"method": "r²SCAN+U", "program": "dft", "energy_above_hull_meV_per_atom": 2, "magnetic_order": "ferromagnetic"}, "notes_on_the_results": {"notes": ["Every transition is moved up by 1.24 eV, which makes the least direct gap 3.62 eV, as in HSE06. The band gap in HSE06 is 3.57 eV, and without phonons nothing is absorbed between the two.", "The transition across r²SCAN+U's least direct gap, at a point near k = (0.58, −0.29, 0.98), is weak: its Kane energy 2|p|²/m is 0.15 eV, as a mean over polarisations (0.22 across c and 0.01 along c). The first transition at that point whose mean Kane energy is 1 eV or more lies 1.78 eV higher.", "The polarisations' onsets lie close together: their spread, from where one reaches 1 per μm to where all do, is 0.05 eV.", "Up to 11 eV, the mean ε₂, smoothed, has a peak of 9.6 at 5.6 eV."]}, "run_times": {"this_property": ["HSE06 single point with band energies (10 atoms, 81 k-points, bands at 6 k-points, spin-polarised): 34 s on 16 vCPUs (AMD EPYC).", "r²SCAN+U single point with independent-particle optics, 2 runs (10 atoms, 8×8×8 k-mesh, spin-polarised): 31 s (1 k-point for the optics, 24 empty bands) and 3.3 min (35 empty bands) on 16 vCPUs (AMD EPYC).", "Together these used 70 vCPU-minutes."]}}